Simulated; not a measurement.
{"formula": "MoFeIr2", "space_group": "I4/mmm", "property": "magnetic ground state among collinear orders", "method": {"name": "r²SCAN", "program": "dft", "known_error": "On metals of V to Ni other than oxides and halides in our tests, it told rightly whether a magnet has a net moment or is an antiferromagnet in 82 of 96, made strong magnets' net moments 14% too large on average, and gave moments to 13 of 22 that have no magnetic order. Its competing phases and elements may have used any of our builds. Put on one zero, their energies agreed within 0.13 meV per atom in nine of ten, but about one magnetic run in fifty ended in another state."}, "notes": ["The moments are spins alone, and a site's is that within a sphere whose radius is about 0.4 of its atom's shortest bond.", "The values with spin–orbit coupling rest on a further run, with no atom moved and the spins started along c. All the others leave it out.", "Moments that are too large can reverse the polarisation's sign, as they do in iron.", "r²SCAN puts the magnetic metals Cr, Fe and Co too low in energy beside many of their compounds, so one that has been made can seem unstable, most of all where that element is among its competing phases.", "In our tests r²SCAN made most magnetic metals' net moments too large, a few by over half. A weak moment can be several times too large, and even a large one may not be real."], "caution": "Some of these results are doubtful; see the notes after them.", "structure": {"cell": {"a": 3.868, "c": 7.5}, "sites": [["Mo", "2a", 0, 0, 0], ["Fe", "2b", 0, 0, 0.5], ["Ir", "4d", 0, 0.5, 0.25]], "relaxed_in": "r²SCAN", "starting_structure": "a calculated one from the Alexandria database"}, "values": {"magnetic_order": "ferromagnetic", "kind_of_order_is_decided_in_this_method": true, "net_moment_μB_per_formula_unit": 2.65, "magnetisation_T": 0.55, "site_moments_μB": {"Mo": -0.33, "Fe": 2.96, "Ir": 0.09}, "spin_polarisation_at_fermi_level_percent": -19, "with_spin_orbit": {"sizes_of_spin_moments_μB": {"Mo": 0.33, "Fe": 2.94}, "net_spin_moment_μB_per_formula_unit": 2.62}, "without_it_on_the_same_k_points": {"sizes_of_spin_moments_μB": {"Mo": 0.34, "Fe": 2.96}, "net_spin_moment_μB_per_formula_unit": 2.64}, "list_of_orders": [{"order": "parallel spins", "energy_meV_per_magnetic_atom": 0}, {"order": "spins opposed in none of the Fe–Fe pairs at 3.87 Å and half at 4.64 Å", "energy_meV_per_magnetic_atom": 19.5}, {"order": "spins opposed in none of the Fe–Fe pairs at 3.87 Å and all at 4.64 Å", "energy_meV_per_magnetic_atom": 34}, {"order": "spins opposed in all of the Fe–Fe pairs at 3.87 Å and half at 4.64 Å", "energy_meV_per_magnetic_atom": 78}]}, "ground_state": {"method": "r²SCAN", "program": "dft", "energy_above_hull_meV_per_atom": 57}, "notes_on_the_results": {"notes": ["By their coarse meshes of k-points, the list's energies can be several meV off.", "The polarisation is averaged over about 0.1 eV, and is negative since it favours the minority spin.", "The opposed moments on Mo are too small to count in the order's name, and over 0.5 μB they would make it ferrimagnetic.", "This is the lowest state found from eight collinear starts. The list's distances and energies, per Fe, are from rougher runs with fewer k-points, on the structure relaxed from parallel spins. With the two compared states relaxed and with the full k-points, the best other state of short period (spins opposed in none of the pairs at 3.87 Å and all at 4.64 Å) lies 31 meV per Fe higher. An order that turns over less often, as with two layers up and two down, or unevenly, as with one spin in four, lies closer to parallel spins, at +15.1 meV per Fe with the full k-points, but isn't counted as the best other state. The list leaves out further states, from +86 up."]}}